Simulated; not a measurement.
{"formula": "V4O3F9", "space_group": "P1", "property": "surface energy and band edges", "of": {"face": "(1 1 0)", "terminations": ["1.5 F (out of 2 F), with VF at 0.51 Å beneath it as cut", "F, with 0.5 F (out of 2 F) at 0.11 Å and V at 1.01 Å beneath it as cut"]}, "method": {"name": "r²SCAN+U (U = 1 eV on V) on a slab", "program": "dft"}, "notes": ["The cut isn't flat, but goes round some atoms.", "The cut breaks 11.0 V–F (1.91 to 2.04 Å) bonds per nm², for the two new faces together.", "The slab's two sides differ, so its energy and stress are their means, and any pair of numbers is in the order of the terminations.", "In the slab, the orbitals that have a U started from the crystal's own filling. The free atoms were slightly shaken. The outer ions' other fillings weren't searched, and one may lie lower.", "The slab is bare and stoichiometric. A learned potential (PET-OMat) chose its cut and starting positions, from which r²SCAN+U relaxed it, with its middle held.", "The remaining notes are on the crystal's structure and ground state.", "In our tests on five chlorides and bromides, the gap in r²SCAN with a U was up to 1.5 eV too narrow. We have tested no fluoride, whose gap may be several eV too narrow.", "r²SCAN+U can choose the wrong magnetic order, or give one to a crystal that really has none."], "caution": "Some of these results are doubtful; see the notes after them.", "structure": {"cell": {"a": 5.168, "b": 5.282, "c": 8.854, "alpha": 74.16, "beta": 90.03, "gamma": 61.13}, "sites": [["V", "1a", 0, 0, 0], ["V", "1a", 0.2292, 0.4534, 0.748], ["V", "1a", 0.4824, 0.9823, 0.5044], ["V", "1a", 0.7366, 0.5056, 0.2629], ["O", "1a", 0.1441, 0.2164, 0.9248], ["O", "1a", 0.2711, 0.2501, 0.6298], ["O", "1a", 0.6928, 0.7151, 0.3772], ["F", "1a", 0.1657, 0.2303, 0.3263], ["F", "1a", 0.1883, 0.7216, 0.8801], ["F", "1a", 0.2972, 0.7485, 0.5872], ["F", "1a", 0.3136, 0.7106, 0.1774], ["F", "1a", 0.6481, 0.2365, 0.8367], ["F", "1a", 0.6731, 0.2127, 0.4256], ["F", "1a", 0.7763, 0.2222, 0.1374], ["F", "1a", 0.801, 0.7342, 0.6811], ["F", "1a", 0.8101, 0.7375, 0.079]], "relaxed_in": "r²SCAN+U (U = 1 eV on V)", "starting_structure": "a calculated one from the Materials Project", "slab": {"atoms": 96, "thickness_A": 13.3, "surface_cell": {"a": 8.85, "b": 10.63, "gamma": 105.8}}}, "values": {"mean_surface_energy_J_per_m2": null, "ionisation_energy_eV": null, "electron_affinity_eV": null}, "ground_state": {"method": "r²SCAN+U", "program": "dft", "energy_above_hull_meV_per_atom": 1, "magnetic_order": "ferromagnetic", "kind_of_order_is_decided_in_this_method": false}, "notes_on_the_results": {"notes": ["Those differ slightly, which adds to the error of any difference between the runs, and can by itself fail a check.", "The slab, or the cell that it's set against, may not have kept the crystal's state of spins and orbitals. So its figures are unreliable, and none is given as a value.", "The remaining notes are on the crystal's structure and ground state.", "The magnetic order is undecided, since the lowest states are too close to rank with confidence."], "on_the_method": {"known_error": "None applies, since it gives no value."}}, "run_times": {"this_property": ["The learned potential PET-OMat, first guess at the structure, which DFT may not use (16 atoms): 14 s on 4 vCPUs (Intel Xeon).", "The learned potential PET-OMat, screening and relaxations of candidate slabs, 7 runs (at most 96 atoms): from 2.1 min (1 face) to 16 min (14 faces) on 16 vCPUs, summing to 36 min.", "r²SCAN+U single point, 42 runs (spin-polarised): from 11 s (16 atoms, 48 k-points) to 33 min (80 atoms, 77 k-points, cell with vacuum) on 16 vCPUs, summing to 3.9 h.", "r²SCAN+U single point, 3 runs (spin-polarised, cell with vacuum): from 21 min (80 atoms, 77 k-points) to 54 min (160 atoms, 42 k-points) on 32 vCPUs (AMD EPYC), summing to 1.7 h.", "r²SCAN+U relaxation in a fixed cell, 15 runs (spin-polarised): from 27 s (16 atoms, 72 k-points, 6 steps) to 19 min (80 atoms, 35 k-points, cell with vacuum, 7 steps) on 16 vCPUs (AMD EPYC), summing to 80 min.", "r²SCAN+U single point with band energies, 2 runs (spin-polarised, cell with vacuum): 5.6 min (80 atoms, 24 k-points, bands at 29 k-points) and 12 min (160 atoms, 12 k-points, bands at 17 k-points) on 16 vCPUs (AMD EPYC).", "r²SCAN+U single point with band energies (16 atoms, 32 k-points, bands at 1 k-point, spin-polarised): 15 s on 4 vCPUs (Intel Xeon).", "HSE06 single point with band energies (16 atoms, 32 k-points, bands at 3 k-points, spin-polarised): 81 s on 16 vCPUs (AMD EPYC).", "HSE06 single point, unfinished (96 atoms, 4 k-points, spin-polarised, cell with vacuum): 5.0 h on 32 vCPUs (AMD EPYC).", "r²SCAN+U single point (80 atoms, 12 k-points, spin-polarised, cell with vacuum): 15 min on 16 vCPUs (AMD EPYC).", "HSE06 single point, 2 runs (48 atoms, spin-polarised, cell with vacuum): 2.4 h (8 k-points) and 6.2 h (12 k-points) on 16 vCPUs (AMD EPYC).", "Together these used 456 vCPU-hours.", "These runs were for 11 cuts of its faces together."]}}